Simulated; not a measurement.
{"step": "NiCp(NO)* → Ni(cyclo[CCHCHCHCH])(NO)* + H*", "covered_by": "Ni*, 24 in the cell, or 22.9 a nm²", "abbreviations": {"Cp": "cyclopentadienyl, C5H5"}, "face": "δ-Ni₂Si(100)", "about": "Part of a network of reactions for the thermal atomic layer deposition of Ni2Si on itself. The slab was cut from the crystal at rev-vdW-DF2's lattice (a = 5.016, b = 3.715, c = 7.040 Å), and is 6.9 Å thick, with its lowest 44% of atoms held and Ni outermost. In rev-vdW-DF2 it had the lowest surface energy, by only 1 to 3%, of 57 endings of 9 low-index faces that aren't polar, each in its smallest cell, at chemical potentials midway between those of the film's equilibria with its two neighbouring solids. In rev-vdW-DF2's tests of this slab with Cl, CO and an adatom, a finer k-mesh than the energies' moved an energy of adsorption by up to 0.007 eV (0.5%), a wider cell (where the site was the same) by 0.009 eV (0.7%), and more held layers by 0.07 eV (5.0%), where the percentages are of those energies' mean size. The film is taken to be this form of the crystal, though it may grow in another, or be amorphous.", "method": "Plane-wave PAW DFT in our DFT code. rev-vdW-DF2 made the structures and vibrations, from starts that learned potentials proposed, and r²SCAN+rVV10, optB88-vdW and RPBE are single points on those structures. optB88-vdW is close kin to rev-vdW-DF2, so their agreement shows little. RPBE has no dispersion, so it binds large fragments too weakly, to the slab and to each other. A star marks what is adsorbed. Energies are electronic, with no zero-point energy unless they say so. PET-MAD ran with D3 dispersion. The slab is Ni48Si24, with its lowest 32 atoms held, in a cell of 1.05 nm² by 25 Å, with a dipole correction. Its k-mesh is 2×2 shifted for structures and 3×3 for energies, which are extrapolated from a Gaussian smearing of 0.2 eV. Each energy had a search for lower electronic states. rev-vdW-DF2's also tested for a magnet, and the other methods have spin only where it found one. In a bond or a structure the slab's atoms are marked (s) and the layer's (l), and z is from the slab's highest atom under the layer alone. Atoms count as bonded within 1.22 times the sum of their covalent radii plus 0.1 Å, and hollows of different stacking aren't told apart. Wavenumbers are with the slab held still, so by the reduced mass the stretch of a bond to one of its atoms is too low, by up to about half where that atom is much the lighter. The layer is held still too, so the stretch of a heavy atom's bond to one of its light atoms can be several times too low. The layer serves as the surface. Its atoms stay near their places in the lowest arrangement found in which all touch the slab, and none of the slab's moves by over about 1.8 Å. Each energy is taken against that layer alone. Whatever the equation names is added to the whole layer. Whether such a layer would form, or last at a process's temperature, isn't tested here. Each reactant and product is at its lowest found, in a cell of its own with the whole layer. But NiCp(NO)* was sought by landing the free molecule, so a lower form may lie behind a barrier. A path may pass through such a form, and the values still count from the given one.", "the_layer_alone_in_rev-vdW-DF2": {"copies_by_their_bonds": {"Ni to 1 Ni": 8, "Ni to 3 Ni and 2 Si": 4, "Ni to 3 Ni": 4, "Ni to 1 Ni and 1 Si": 4, "Ni to 4 Ni and 1 Si": 4}, "contacts_of_bonding_length_between_copies": {"Ni–Ni": 72}}, "search": "The learned potential PET-MAD began 18 scans and 40 guesses with the bonds half made, and refined the lowest. DFT tried 2 of its lowest paths, and a lower one may exist. Moves between sites are taken to be faster than the step.", "known_errors": ["Against 15 barriers of small molecules on Ru, Rh, Ir and NiAl, derived from measurements (three are those of functionals that match molecular beams, one of them RPBE), the mean absolute error was 0.41 eV (46% of the mean size) in rev-vdW-DF2, 0.50 (55%) in r²SCAN+rVV10, 0.35 (39%) in optB88-vdW and 0.16 (18%) in RPBE. On average rev-vdW-DF2 put the 7 from the gas 0.56 eV (77%) too low, the 5 splittings on the surface 0.29 eV (31%) too low and the 3 recombinations 0.28 eV (22%) too high. In rev-vdW-DF2, 29 differences between them of over 0.2 eV (0.87 on average) were 58% off, and 86% had the right sign. So rev-vdW-DF2 missed our pass mark (0.2 eV and 25%, with differences under 50% off and 85% right in sign). RPBE met it. Trends between faces are barely tested. No measured case had a halogen, a precursor or a large ligand, or was on Mo or a silicide.", "In all 26 whole reactions that were checked against tabulated enthalpies (of metal halides, carbonyls and RuO₄), all four methods put the way from the gaseous precursor to the film too far uphill, by a mean 1.6 to 1.9 eV a molecule (47% to 57% of the mean size). Their spread doesn't show this error, and how it's shared among the steps is unknown.", "That check is of clean faces. Among spectators only two values were checked, water's binding among O on Ru and CO's barrier to burning among O on Rh (with 0.44 of a layer, against the measured 0.5), and the mean absolute error was 0.18 eV (20% of the mean size) in rev-vdW-DF2, 0.33 (37%) in r²SCAN+rVV10, 0.18 (21%) in optB88-vdW and 0.27 (30%) in RPBE. These are too few for a pass.", "A lower arrangement may exist. A fragment that is no step's reactant has seldom had such a start.", "Of 161 random states and tops on covered faces, a search twice as long from another seed found one lower by over 0.1 eV for 29 (18%), by 1.12 eV at most, and only a higher one for 25. It found one for 1 of the 2 that had none.", "In 14 random cases with no spin in the narrower cells, VASP's r²SCAN+rVV10 gave the saddles' heights over their two ends within 0.008 eV of this program's on average (1.0% of their mean size), and 0.04 eV at worst."], "outcome": "The top is a saddle that was converged on DFT's forces, with a negative curvature along its mode. DFT relaxations from its two sides gave the structures before and after it. Those could stop at 0.05 eV/Å, so either may be a shelf and no true minimum.", "top_above_the_reactants_eV": {"covered": {"rev-vdW-DF2": 0.85, "r²SCAN+rVV10": 0.93, "optB88-vdW": 0.93, "RPBE": 1.13, "range": "0.28 eV, 29% of their mean size (0.08 eV without RPBE)"}, "clean": {"rev-vdW-DF2": 1.07, "r²SCAN+rVV10": 1.05, "optB88-vdW": 1.21, "RPBE": 1.22}}, "top_above_the_free_molecule_eV": {"covered": {"rev-vdW-DF2": -2.93, "r²SCAN+rVV10": -3.08, "optB88-vdW": -2.8, "RPBE": -0.7, "range": "2.38 eV, 100% of their mean size (0.28 eV without RPBE)", "signs": "agree"}, "clean": {"rev-vdW-DF2": -1.87, "r²SCAN+rVV10": -2.22, "optB88-vdW": -1.66, "RPBE": -0.12}}, "rise_of_the_top_from_the_clean_face_eV": {"rev-vdW-DF2": -1.07, "r²SCAN+rVV10": -0.86, "optB88-vdW": -1.13, "RPBE": -0.58, "range": "0.55 eV, 60% of their mean size (0.27 eV without RPBE)", "signs": "agree"}, "rates": {"about": "By transition-state theory, at kT/h over the highest in free energy of the top and the two sides, with no tunnelling, diffusion or count of equivalent paths. Where two fragments meet, a constant is per site, and is to be multiplied by both coverages. The adsorbate's atoms vibrate harmonically on a rigid slab, with imaginary modes and those under 50 cm⁻¹ raised to that, which understates the entropy of what is loosely bound. They leave out the layer's own vibrations and the entropy of its arrangements. The products apart have no energy here, so no rise to them is counted.", "°C": [200, 300, 400], "forward": {"rev-vdW-DF2_zero_point_change_to_the_top_eV": -0.21, "rev-vdW-DF2_prefactor_over_the_top_at_300_°C_per_s": "6.0e+12", "log10_rate_constant_per_s": {"rev-vdW-DF2": [5.9, 7.1, 8.1], "r²SCAN+rVV10": [5.0, 6.5, 7.5], "optB88-vdW": [5.0, 6.4, 7.5], "RPBE": [2.9, 4.7, 6.0], "range": [3.0, 2.4, 2.1], "range_without_RPBE": [0.9, 0.7, 0.6]}}, "from_the_gas": {"about": "Of an ideal gas that is trapped at every collision, and then either leaves or takes this step, on 15 sites a nm².", "collisions_per_site_and_s_at_10_Pa": [6500.0, 5900.0, 5500.0], "log10_chance_per_collision": {"rev-vdW-DF2": [0.0, 0.0, 0.0], "r²SCAN+rVV10": [0.0, 0.0, 0.0], "optB88-vdW": [0.0, 0.0, 0.0], "RPBE": [0.0, 0.0, 0.0], "range": [0.0, 0.0, 0.0], "range_without_RPBE": [0.0, 0.0, 0.0]}}}, "in_rev-vdW-DF2": {"apart": {"NiCp(NO)*": "Ni to 5 Ni; C to 1 Ni (×2); C to 2 Ni; N to 2 Ni", "H*": "H to 3 Ni"}, "along_the_path": {"before": {"eV_against_the_top_on_the_structures_mesh": -0.61, "parting_C6–H7_Å": 1.14, "bonded": "Ni to 6 Ni; C to 1 Ni (×2); C to 2 Ni (×2); N to 2 Ni; O to 1 Ni"}, "top": {"eV_against_the_top_on_the_structures_mesh": 0.0, "parting_C6–H7_Å": 1.84, "bonded": "Ni to 6 Ni; C to 1 Ni (×2); C to 2 Ni (×2); H to 1 Ni (×2); N to 2 Ni; O to 1 Ni"}, "after": {"eV_against_the_top_on_the_structures_mesh": -0.46, "parting_C6–H7_Å": 2.72, "bonded": "Ni to 6 Ni; C to 1 Ni (×2); C to 2 Ni (×2); H to 1 Ni; H to 3 Ni; N to 2 Ni; O to 1 Ni"}}, "at_the_top": {"bonds_to_the_slab_Å": {"Ni1–Ni(l)": [2.37, 2.4, 2.47, 2.56, 2.57, 2.62], "C2–Ni(l)": [2.13], "C4–Ni(l)": [2.03, 2.13], "H5–Ni(l)": [1.81], "C6–Ni(l)": [1.86, 2.07], "H7–Ni(l)": [1.48], "C8–Ni(l)": [2.11], "N12–Ni(l)": [1.88, 1.9], "O13–Ni(l)": [1.9]}, "own_bonds_Å": {"C2–C4": 1.47, "C4–H5": 1.14, "C4–C6": 1.5, "C6–C8": 1.45, "Ni1–C10": 1.98, "C2–C10": 1.45, "C8–C10": 1.46, "Ni1–N12": 1.92, "N12–O13": 1.31}, "bader_charge_e": -1.14, "bader_charges_e": {"Ni1": 0.36, "C2": -0.13, "C4": -0.21, "C6": -0.22, "C8": -0.13, "C10": -0.13, "N12": -0.32, "O13": -0.54}, "work_function_eV": {"the_layer_alone": 4.95, "with_it": 4.57}, "moment_of_the_cell_μB": {"the_layer_alone": 10.81, "with_it": 6.32}, "wavenumbers_cm-1": "602i 113 128 148 173 200 212 229 275 294 303 353 369 372 447 466 559 574 725 749 752 796 829 893 907 970 987 998 1019 1090 1141 1243 1295 1319 1877 2523 3071 3085 3090", "structure_Å": "Ni1 0.00 0.00 3.03; C2 -0.46 -2.05 4.28; H3 0.33 -2.59 4.79; C4 -1.59 -2.70 3.60; H5 -1.92 -3.71 4.02; C6 -2.66 -1.66 3.45; H7 -4.30 -2.42 3.78; C8 -2.21 -0.48 4.14; H9 -2.85 0.33 4.49; C10 -0.86 -0.71 4.66; H11 -0.43 -0.16 5.50; N12 1.15 1.52 3.20; O13 2.31 1.33 3.78; Ni(l) -0.34 -0.48 0.52; Ni(l) 1.27 1.17 1.36; Ni(l) -1.02 1.65 1.66; Ni(l) 1.80 -1.07 1.72; Ni(l) -2.44 -0.13 2.08; Ni(l) 0.03 -2.44 2.24; Ni(l) -1.58 -4.29 2.34; Ni(l) -4.19 -1.86 2.41; Ni(l) 0.67 3.21 2.49; Ni(l) 3.46 0.68 2.43"}}, "doubts": ["Some of these results are doubtful; see the notes after them."], "notes_on_the_results": {"doubts": ["NiCp(NO)* has a moment in r²SCAN+rVV10 that differs from rev-vdW-DF2's by over 2 μB, so that energy may include the slab's own magnetism.", "NiCp(NO)* on the clean face has a ring that lies on the slab, and holds its Ni by only one carbon, so it's well on the way to splitting.", "H* has a moment in r²SCAN+rVV10 that differs from rev-vdW-DF2's by over 2 μB, so that energy may include the slab's own magnetism.", "The top has a moment in r²SCAN+rVV10 that differs from rev-vdW-DF2's by over 2 μB, so that energy may include the slab's own magnetism.", "The top had the program's warning on its electronic state: unconfirmed state.", "The layer alone has a moment in r²SCAN+rVV10 that differs from rev-vdW-DF2's by over 2 μB, so that energy may include the slab's own magnetism."]}, "run_times": ["a search for a fragment's layers with the learned potential PET-MAD (97 atoms): 2,556 s on 16 vCPUs (AMD EPYC).", "anneals by molecular dynamics, and relaxations with a learned potential, and not DFT (96 atoms): 114 s on one shared H100.", "relaxations with a learned potential, and not DFT (96 atoms): 1 s on one shared H100.", "rev-vdW-DF2 relaxation of a slab in our DFT code, 5 runs (96 atoms): 242 to 462 s each on 16 vCPUs (AMD EPYC, Intel Xeon).", "rev-vdW-DF2 single point on a slab in our DFT code, with a search for lower electronic states, 3 runs (96 atoms): 377 to 910 s each on 16 vCPUs (AMD EPYC, Intel Xeon).", "a search for a fragment's poses with the learned potential PET-MAD (109 atoms): 1,272 s on 16 vCPUs (Intel Xeon).", "a search for a step's saddles with the learned potential PET-MAD (109 atoms): 2,001 s on 16 vCPUs (Intel Xeon).", "rev-vdW-DF2 search for a saddle and its ends in our DFT code, with the learned potential PET-MAD choosing the steps (109 atoms): 4,397 s on 16 vCPUs (Intel Xeon).", "r²SCAN+rVV10 single point on a slab in our DFT code, with a search for lower electronic states (96 atoms): 1,243 s on 16 vCPUs (Intel Xeon).", "optB88-vdW single point on a slab in our DFT code, with a search for lower electronic states (96 atoms): 943 s on 16 vCPUs (Intel Xeon).", "RPBE single point on a slab in our DFT code, with a search for lower electronic states (96 atoms): 274 s on 16 vCPUs (AMD EPYC).", "rev-vdW-DF2 single point on a slab in our DFT code, with a search for lower electronic states (109 atoms): 709 s on 32 vCPUs (Intel Xeon).", "r²SCAN+rVV10 single point on a slab in our DFT code, with a search for lower electronic states (109 atoms): 2,249 s on 32 vCPUs (Intel Xeon).", "optB88-vdW single point on a slab in our DFT code, with a search for lower electronic states (109 atoms): 239 s on 32 vCPUs (AMD EPYC).", "RPBE single point on a slab in our DFT code, with a search for lower electronic states (109 atoms): 151 s on 32 vCPUs (AMD EPYC).", "rev-vdW-DF2 force constants of an adsorbate by finite differences in our DFT code, 3 runs (109 atoms): 793 to 2,716 s each on 16 vCPUs (AMD EPYC, Intel Xeon)."]}